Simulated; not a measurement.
{"formula": "Nb2Co5ZnB2", "space_group": "P4/mbm", "property": "Bader charges", "method": {"name": "r²SCAN, with Bader's analysis of the density", "program": "our DFT code", "known_error": "In our tests on over 100 crystals, our DFT code's and VASP's mean charges of an element differed by 0.01 e in the median, and by about 0.3 e at most, in perchlorates, where our DFT code's match a calculation with all the electrons."}, "notes": ["A Bader charge is not an oxidation state: in a salt it's usually smaller, and in an alloy it also counts how the atoms share the space.", "Our own script averages the atoms' charges, and gives any maximum of the density on a bond between two like atoms of a non-metal or metalloid to those atoms.", "Electrons between the atoms, as in an electride, count as an atom's unless the density has a maximum there.", "The remaining notes are on the crystal's structure and ground state.", "r²SCAN puts the magnetic metals Cr, Fe and Co too low in energy beside many of their compounds, so one that has been made can seem unstable, most of all where that element is among its competing phases.", "r²SCAN can give a metal moments that are too large, or that the real one lacks, and can choose the wrong order."], "structure": {"cell": {"a": 8.752, "c": 2.86}, "sites": [["Nb", "4g", 0.1771, 0.6771, 0], ["Co", "2c", 0, 0.5, 0.5], ["Co", "8j", 0.068, 0.2216, 0.5], ["Zn", "2a", 0, 0, 0], ["B", "4g", 0.3791, 0.8791, 0]], "relaxed_in": "r²SCAN", "starting_structure": "a calculated one from the Alexandria database"}, "values": {"mean_charges_e": {"Nb": 1.21, "Co": -0.27, "Zn": 0.07, "B": -0.57}, "mean_basin_volumes_Å3": {"Nb": 12.7, "Co": 11.3, "Zn": 11.8, "B": 7.8}}, "ground_state": {"method": "r²SCAN", "program": "our DFT code", "energy_above_hull_meV_per_atom": 54, "magnetic_order": "antiferromagnetic"}, "run_times": {"this_property": ["Our DFT code, r²SCAN single point with Bader charges (40 atoms, 192 k-points, spin-polarised): 5.3 min on 16 vCPUs (Intel Xeon)."]}}